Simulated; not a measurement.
{"formula": "TiIrPdAl", "space_group": "F-43m", "property": "orbital make-up of the electronic states", "method": {"name": "r²SCAN, with Löwdin's projections of the states", "program": "our DFT code", "known_error": "In our tests on 61 crystals, our DFT code and VASP agreed within 0.05 eV on a centre and 1 point on a share nine times in ten, but another choice of orbitals often changes a share by 10 to 60% of itself, and typically moves a centre by 0.1 eV, or by 0.3 for an early metal's d and 0.7 for a metal's p."}, "notes": ["Our DFT code projects the states on free atoms' orbitals, made orthogonal by Löwdin's method, and our own script averages over energy, so counts and shares are approximate.", "A shell's centre is the mean energy of the middle 80% of its filled states, over all its element's atoms, and its marks are the means around their 10% and 90% points. Its count includes its share of the bonds, so a formally empty shell has one too.", "Energies are from the Fermi level, and states are counted down to −12 eV, or −17 for Ti 3d and Al 3p. A shell may have gaps between its marks, so its centre is a mean and needn't be a level. Weight in a distant band can pull a mark far out, and the centre too.", "Densities of states are of both spins, and are converged to about 5%, except beside narrow peaks and in dips. Those at the Fermi level are averaged over about 0.1 eV, so beside a steep edge they take in its tail.", "The rest of the states lies in shells that aren't named, such as most elements' outer s, or in no orbital, as between the atoms. Most metals' empty p shells aren't projected on, so their neighbours' counts and shares take in part of that weight.", "These states are calculated without spin–orbit coupling, which would split Ir 5d."], "structure": {"cell": {"a": 6.158}, "sites": [["Ti", "4a", 0, 0, 0], ["Ir", "4c", 0.25, 0.25, 0.25], ["Pd", "4d", 0.75, 0.75, 0.75], ["Al", "4b", 0.5, 0.5, 0.5]], "relaxed_in": "r²SCAN", "starting_structure": "a calculated one from the Alexandria database"}, "values": {"filled_shells": {"Ti 3d": {"electrons_per_atom": 2.8, "centre_eV": -2.98, "lower_mark_eV": -5.8, "upper_mark_eV": -0.4}, "Ir 5d": {"electrons_per_atom": 8.1, "centre_eV": -3.53, "lower_mark_eV": -5.5, "upper_mark_eV": -1.8}, "Pd 4d": {"electrons_per_atom": 9.3, "centre_eV": -4.18, "lower_mark_eV": -5.8, "upper_mark_eV": -2.1}, "Al 3p": {"electrons_per_atom": 2.4, "centre_eV": -4.21, "lower_mark_eV": -6.8, "upper_mark_eV": -1.0}}, "states_at_the_fermi_level_per_eV_per_atom": 0.58, "mean_states_per_eV_per_atom_in_ranges_from_the_fermi_level": {"−1.5 to 0 eV": 0.38, "−0.3 to 0 eV": 0.53, "0 to 0.3 eV": 0.76, "0 to 1.5 eV": 0.9}, "shares_at_the_fermi_level_percent": {"Ti 3d": 42, "Pd 4d": 18, "Ir 5d": 18, "Al 3p": 14, "the rest": 9}, "states_at_the_fermi_level_per_eV_per_atom_of_its_element": {"Ti 3d": 0.97, "Ir 5d": 0.42, "Pd 4d": 0.42, "Al 3p": 0.32}}, "ground_state": {"method": "r²SCAN", "program": "our DFT code", "energy_above_hull_meV_per_atom": 37, "magnetic_order": "none"}, "notes_on_the_results": {"notes": ["Within 1.5 eV of the Fermi level the density of states, per eV and atom and averaged over about 0.1 eV, is highest (1.91) at the upper end of that range. Within 1.5 eV of the Fermi level it is lowest (0.057) at −1.10 eV."]}, "run_times": {"this_property": ["Our DFT code, r²SCAN single point with density of states (4 atoms, 10×10×10 k-mesh, 18×18×18 k-mesh for the density of states): 28 s on 4 vCPUs (Intel Xeon)."]}}